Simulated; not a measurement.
{"formula": "Rb3U2PuTe6", "space_group": "C2/m", "property": "electric field gradients and quadrupole couplings", "method": {"name": "r²SCAN+rVV10", "program": "dft", "known_error": "In our tests on 74 crystals, none a known magnet or with a U, 83 quadrupole couplings lay typically 10% from the measured ones, but small ones can be far off, and in four salts with nearly degenerate d orbitals Fe's Mössbauer splittings were mostly 1.6 to 3 times too large."}, "notes": ["The gradients are for atoms at rest. Vzz is the tensor's principal value of largest size. A coupling is the size of eQVzz/h, for the isotope's tabulated quadrupole moment Q (Stone, IAEA, INDC(NDS)-0833, 2021). A site's number counts its element's sites in the structure's order.", "Spin–orbit coupling is left out, which can move the gradients at and beside U, Pu and Te. In our tests it moved some heavy elements' by next to nothing, and Bi's in Bi₂Se₃ by over half.", "The remaining notes are on the crystal's structure and ground state.", "A partly filled 5f shell has several states in r²SCAN, and a calculation can end in one that is up to 0.1 eV per atom above the lowest, with another gap and another ranking of the magnetic orders.", "The ground state's moments on uranium and plutonium are the spins alone, without the orbital moments that spin–orbit coupling brings. The real moments on uranium and plutonium, and their order, may be quite different, or they may vanish.", "Spin–orbit coupling, which is left out, splits the 5f bands of uranium and plutonium, and may change the band gap markedly.", "r²SCAN+rVV10 can choose the wrong magnetic order, or give one to a crystal that really has none."], "caution": "Some of these results are doubtful; see the notes after them.", "structure": {"cell": {"a": 8.012, "b": 13.758, "c": 8.839, "beta": 107.32}, "sites": [["Rb", "2a", 0, 0, 0], ["Rb", "4g", 0, 0.334, 0], ["U", "4h", 0, 0.167, 0.5], ["Pu", "2d", 0, 0.5, 0.5], ["Te", "4i", 0.2337, 0, 0.706], ["Te", "8j", 0.2361, 0.3335, 0.7069]], "relaxed_in": "r²SCAN+rVV10", "starting_structure": "a calculated one from the Alexandria database"}, "values": {"sites": {"Rb1": {"Vzz_1e21_V_per_m2": -3.06, "asymmetry": 0.1, "Vzz_axis": "at 47° to its shortest bond (to Te)", "isotope": "87Rb", "quadrupole_coupling_size_MHz": 9.88, "highest_NQR_line_MHz": 4.95}, "Rb2": {"Vzz_1e21_V_per_m2": -2.97, "asymmetry": 0.03, "isotope": "87Rb", "quadrupole_coupling_size_MHz": 9.6, "highest_NQR_line_MHz": 4.8}, "U": {"Vzz_1e21_V_per_m2": null}, "Pu": {"Vzz_1e21_V_per_m2": null}, "Te1": {"Vzz_1e21_V_per_m2": 1.43, "asymmetry": 0.46}, "Te2": {"Vzz_1e21_V_per_m2": -1.14, "asymmetry": 0.21}}}, "ground_state": {"method": "r²SCAN+rVV10", "program": "dft", "energy_above_hull_meV_per_atom": 0, "magnetic_order": "antiferromagnetic"}, "notes_on_the_results": {"notes": ["In 10²¹ V/m², Vzz comes out as +3.9 (asymmetry 0.48) at U and +5.65 (asymmetry 0.81) at Pu. That isn't given as a value, since the f shell may be partly filled, and this calculation can't be relied on for which of its orbitals are filled.", "The gradients are those of the magnetic state, whose order, uneven filling of the orbitals or slight distortion can give a site a gradient or an asymmetry that the structure's symmetry forbids. Where it makes a site's atoms differ, the largest is given. Vzz runs from +0.65 to +1.43 at Te1 and from −1.14 to −0.85 at Te2. An NQR line leaves out the hyperfine field of that order, which would split it.", "Where the asymmetry is near 1, Vzz's sign and axis say little.", "The remaining notes are on the crystal's structure and ground state.", "In r²SCAN+rVV10, a gap as narrow as this crystal's is often half the real one, or less."]}, "run_times": {"this_property": ["r²SCAN+rVV10 single point with electric field gradients, with its SCF unconverged, 2 runs (48 atoms, 36 k-points, spin-polarised): 24 to 26 min each on 16 vCPUs.", "r²SCAN+rVV10 single point with electric field gradients (48 atoms, 36 k-points, spin-polarised): 93 min on 32 vCPUs (Intel Xeon).", "Together these used 63 vCPU-hours."]}}